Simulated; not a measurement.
{"formula": "Sr2ZrIrO6", "space_group": "I4/m", "property": "pair of antisites", "of": {"defect": "Ir and Zr on each other's sites", "charge": 0}, "method": {"name": "r²SCAN supercell, relaxed in a fixed cell", "program": "our DFT code", "known_error": "It wasn't checked against measurement; in our tests larger cells changed it by up to 0.52 eV, and may change it by more where the two atoms aren't neighbours or leave their sites."}, "notes": ["Two nearby atoms of unlike elements, from among Ir, Sr and Zr, were exchanged in a ferromagnetic supercell of 60 atoms that repeats every 9.8 Å, and all atoms were relaxed in the fixed cell.", "The values leave out spin–orbit coupling.", "The remaining notes are on the crystal's structure and ground state.", "Without a U, r²SCAN can turn an insulating oxide or halide with moments into a metal.", "The magnetic orders were compared without spin–orbit coupling, which is strong on Ir, and can change which is lowest.", "r²SCAN can give a metal moments that are too large, or that the real one lacks, and can choose the wrong order."], "caution": "The crystal's structure or ground state is in some doubt; see the notes after the results.", "structure": {"cell": {"a": 5.663, "c": 8.141}, "sites": [["Sr", "4d", 0, 0.5, 0.25], ["Zr", "2a", 0, 0, 0], ["Ir", "2b", 0, 0, 0.5], ["O", "4e", 0, 0, 0.2538], ["O", "8h", 0.2142, 0.2959, 0]], "relaxed_in": "r²SCAN", "starting_structure": "a calculated one, made by putting other elements into a structure from the Materials Project or the Crystallography Open Database and relaxing it with the learned potential PET-OMat"}, "values": {"energy_to_exchange_two_nearby_atoms_eV": 0.73}, "ground_state": {"method": "r²SCAN", "program": "our DFT code", "energy_above_hull_meV_per_atom": 0, "magnetic_order": "ferromagnetic"}, "repeats": [{"of": "a swap", "report": ["Swap, by VASP in r²SCAN, with the atoms where our DFT code left them: 0.73 eV.", "It ran on the relaxation's k-points, where it gave 0.72 eV, and takes the first calculation's correction for finer ones. Its own bands weren't checked for crowding by electrons or holes.", "The repeat keeps the first calculation's atoms and supercell, so it doesn't show whether a lower form was missed, or test the supercell's size."]}], "notes_on_the_results": {"notes": ["The cheapest pair is Ir–Zr (4.07 Å), whose exchange takes 0.73 eV.", "The mean distance to the atoms that were nearest to each site goes from 1.99 to 2.07 Å with Zr on Ir's site (6 O) and from 2.07 to 2.02 Å with Ir on Zr's site (6 O). The only distance that shortens by 0.4 Å or more, to under 3.6 Å, is O–O, from 4.00 to 3.52 Å.", "The exchanged atoms' moments: Ir +0.5 μB, against +0.5 on its own site. Each is counted in a sphere whose size follows the atom's shortest bond, so part of a change can come from that.", "A learned potential (PET-OMat) gave DFT its first guesses, and found no other low minimum by pushing the atoms around this pair, leaving aside any in which it goes back. Also relaxed: Ir–Zr (4.00 Å) from a pushed guess, 0.08 eV higher; Ir–Zr (4.00 Å) from its first guess, 0.10 eV higher. Further pairs were relaxed only with that potential, which puts Sr–Zr (3.49 Å) and Ir–Sr (3.49 Å) higher, though it can misrank them.", "The remaining notes are on the crystal's structure and ground state.", "The Ir ions lie on a symmetry axis and, by a rough count from the net moment, may have their d level partly filled. Uniform strains that split it led to no clearly lower state, but no run started from a Jahn–Teller distortion that alternates from ion to ion. So r²SCAN could have missed a gap that needs such a distortion, or an order of the orbitals or charges.", "Spin–orbit coupling takes the ground state's largest spin moment from 0.46 to 0.15 μB."]}, "run_times": {"this_property": ["The learned potential PET-OMat, relaxations of a supercell with an antisite pair (60 atoms, 4 defect positions): 85 s on 16 vCPUs (AMD EPYC).", "Our DFT code, r²SCAN relaxation in a fixed cell, 4 runs (60 atoms, 3×3×3 k-mesh, spin-polarised): from 1.9 min (5 steps) to 4.5 min (11 steps) on 16 vCPUs, summing to 13 min.", "Our DFT code, r²SCAN single point, 15 runs (spin-polarised): from 57 s (60 atoms, 3×3×3 k-mesh) to 12 min (60 atoms, 210 k-points) on 16 vCPUs, summing to 55 min.", "Our DFT code, r²SCAN single point (10 atoms, 162 k-points, spin-polarised): 14 s on 4 vCPUs (AMD EPYC).", "Together these used 18 vCPU-hours.", "Its runs, timed or not, include those on the perfect crystal."]}}